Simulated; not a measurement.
{"formula": "HfTi7N8", "space_group": "Fm-3m", "property": "optical response and colour of a metal", "method": {"name": "r²SCAN", "program": "dft", "known_error": "In our tests on 21 metals, its reflectance near 633 nm missed the measured one by 4 percentage points in the median, but by 19 to 28 in copper, TiN and AuAl₂, and in an earlier test by 38 in VN."}, "notes": ["The spectrum is that of independent particles, without local fields or spin–orbit coupling. The free electrons' damping isn't calculated, but taken as 0.1 eV. The transitions between bands are smeared by 0.1 eV, and their lifetimes, which would smooth peaks and dips, are left out.", "A reflectance is a flat surface's at normal incidence, and the colour is that of its mirror reflection in daylight. They and ε are means over polarisations. The film is free-standing and has that mean ε, and the sunlight is AM1.5G. The sphere is far smaller than the wavelength, and a value for a range is a mean over photon energy. The dip is the lowest clear local minimum from 390 to 750 nm, and its place is only rough.", "The lowest plasmon is taken as the first energy at which ε₁ rises through zero with an ε₂ under 2, or under 5 if that zero is sharp. The strongest peak of energy loss can lie far higher."], "structure": {"cell": {"a": 8.554}, "sites": [["Hf", "4a", 0, 0, 0], ["Ti", "4b", 0.5, 0.5, 0.5], ["Ti", "24d", 0, 0.25, 0.25], ["N", "8c", 0.25, 0.25, 0.25], ["N", "24e", 0.254, 0, 0]], "relaxed_in": "r²SCAN", "starting_structure": "an ordered model of a disordered alloy, made by putting other elements into a structure from the Materials Project or the Crystallography Open Database and relaxing it with the learned potential PET-OMat"}, "values": {"unscreened_plasma_energy_of_free_electrons_eV": 6.98, "lowest_plasmon_eV": 2.77, "interband_onset_eV": null, "width_of_clear_window_above_plasmon_eV": 0.0, "reflectance_percent": {"450 nm": 21, "550 nm": 75, "633 nm": 87, "650 nm": 89}, "permittivity_at_633_nm": {"ε1": -9.4, "ε2": 2.2}, "dip_in_reflectance": {"wavelength_nm": 420, "reflectance_percent": 9}, "interband_ε2": {"0.5 eV": 35, "0.75 eV": 9.8, "1 eV": 5.2, "1.25 eV": 4.0, "1.5 eV": 2.1, "2 eV": 1.6, "3 eV": 1.7, "5 eV": 6.3}, "plasmonic_quality_−ε1/ε2_at_633_nm": 4.3, "colour_CIELAB": {"L*": 89, "a*": -6, "b*": 50, "C*": 51}, "sunlight_absorbed_by_an_opaque_piece_percent": 22, "daylight_through_a_10_nm_film_percent": 72, "absorption_of_a_small_sphere_in_water_um2_per_um3": {"400 to 700 nm": 48, "700 to 1350 nm": 1.3}, "mean_interband_ε2_from_800_to_2500_nm": 8.5}, "ground_state": {"method": "r²SCAN", "program": "dft", "energy_above_hull_meV_per_atom": 19, "magnetic_order": "none"}, "notes_on_the_results": {"notes": ["With the transitions between bands, the lowest plasmon lies at 2.77 eV, where the mean ε₁ rises through zero and ε₂, with the free electrons' part, is 1.7.", "Up to 8 eV, the mean ε₂ of the transitions between bands has a local peak of 9.0 at 6.9 eV. It is already over 1 at 0.3 eV, the lowest energy that is looked at, so no onset is given. It is over 1 at the plasmon, so no clear window, in which it would stay under 1, opens there.", "Between 0.5 and 5 eV, a small sphere of it in water absorbs with its most prominent peak at 2.41 eV, where its cross-section for each volume is 127 μm² per μm³ and ε is −3.3 + 2.0i. The sphere's plasmon needs ε₁ near −3.5 and a small ε₂."]}, "run_times": {"this_property": ["r²SCAN single point with independent-particle optics (16 atoms, 7×7×7 k-mesh, 94 empty bands): 17 min on 4 vCPUs (AMD EPYC)."]}}